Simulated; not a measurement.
{"formula": "RhTaO4", "space_group": "I4_1md", "property": "electric field gradients and quadrupole couplings", "method": {"name": "r²SCAN", "program": "dft", "known_error": "In our tests on 74 crystals, 83 quadrupole couplings of various elements lay typically 10% from the measured ones, and within 25% four times in five, though small ones can be far off."}, "notes": ["The gradients are for atoms at rest. Vzz is the tensor's principal value of largest size. A coupling is the size of eQVzz/h, for the isotope's tabulated quadrupole moment Q (Stone, IAEA, INDC(NDS)-0833, 2021). A site's number counts its element's sites in the structure's order.", "Spin–orbit coupling is left out, which can move the gradients at and beside Ta. In our tests it moved some heavy elements' by next to nothing, and Bi's in Bi₂Se₃ by over half.", "The remaining notes are on the crystal's structure and ground state.", "In our tests on compounds of Rh, Ir, Pd, Pt or Au with oxygen or a halogen, the gap in r²SCAN was typically 30 to 50% narrower than HSE06's, which may itself be too wide."], "caution": "Some of these results are doubtful; see the notes after them.", "structure": {"cell": {"a": 6.681, "c": 6.031}, "sites": [["Rh", "4a", 0, 0, 0], ["Ta", "4a", 0, 0, 0.4871], ["O", "8b", 0, 0.1972, 0.7416], ["O", "8b", 0, 0.2016, 0.2599]], "relaxed_in": "r²SCAN", "starting_structure": "a calculated one from the Materials Project"}, "values": {"sites": {"Rh": {"Vzz_1e21_V_per_m2": 6.97, "asymmetry": 0.9}, "Ta": {"Vzz_1e21_V_per_m2": 9.55, "asymmetry": 0.6, "isotope": "181Ta", "quadrupole_coupling_size_MHz": 732, "highest_NQR_line_MHz": 151}, "O1": {"Vzz_1e21_V_per_m2": 7.11, "asymmetry": 0.7, "Vzz_axis": "towards a neighbouring Rh", "isotope": "17O", "quadrupole_coupling_size_MHz": 4.4, "highest_NQR_line_MHz": 1.22}, "O2": {"Vzz_1e21_V_per_m2": 8.93, "asymmetry": 0.89, "Vzz_axis": "at 77° to its shortest bond (to Ta)", "isotope": "17O", "quadrupole_coupling_size_MHz": 5.53, "highest_NQR_line_MHz": 1.49}}}, "ground_state": {"method": "r²SCAN", "program": "dft", "energy_above_hull_meV_per_atom": 12, "magnetic_order": "none"}, "notes_on_the_results": {"notes": ["By Löwdin's projections, O1's p orbital along the axis of Vzz holds 1.55 electrons, and the two across it 1.71 each on average; O2's p orbital along the axis of Vzz holds 1.51 electrons, and the two across it 1.70 each on average. These counts move charge from anions to cations, so they compare only between sites with like neighbours, and to about 0.03 electron. In our tests an imbalance of under 0.2 electron followed the gradient poorly.", "Where the asymmetry is near 1, Vzz's sign and axis say little.", "The remaining notes are on the crystal's structure and ground state.", "The crystal lies 12 meV per atom above another structure of this formula, one from our own calculations in space group P-42_1m."]}, "run_times": {"this_property": ["r²SCAN single point with electric field gradients (12 atoms, 256 k-points): 13 s on 4 vCPUs (AMD EPYC).", "r²SCAN single point (12 atoms, 256 k-points): 14 s on 4 vCPUs (AMD EPYC).", "Together these used 1.8 vCPU-minutes."]}}